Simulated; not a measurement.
{"title": "Selective deposition: MoCl₅ [molybdenum pentachloride] on a layer of the inhibitor Hthd [2,2,6,6-tetramethyl-3,5-heptanedione (enol)] on bare Mo(110)", "layer": {"each_molecule_binds_by": "Hthd → C₁₁H₁₉O₂* + ½ H₂", "molecules_in_the_full_cell": 2, "molecules_per_nm2": 1.3, "note": "The layer is taken as given here, whether or not it would form and last at a process's temperature."}, "notation": "A star marks what is bound to the surface, and an inhibitor's group is written as its formula in square brackets.", "series": [{"series": "Selective deposition: MoCl₅ [molybdenum pentachloride] on a layer of Hthd [2,2,6,6-tetramethyl-3,5-heptanedione (enol)] on each surface", "what_changes": "the surface"}, {"series": "Selective deposition: each precursor on a layer of Hthd [2,2,6,6-tetramethyl-3,5-heptanedione (enol)] on bare Mo(110)", "what_changes": "the precursor"}, {"series": "Selective deposition: MoCl₅ [molybdenum pentachloride] on a layer of each inhibitor on bare Mo(110)", "what_changes": "the inhibitor"}], "method": {"slab": "The slab was cut from the bulk crystal, with 4 atomic layers. The lowest 2 are held at the bulk's places. Its pattern was then repeated in a wider cell. Learned potentials proposed the layer's packing. For this record DFT relaxed all but the 44 held atoms of the slab's 152 (Mo₈₈C₂₂H₃₈O₄), in a periodic cell of 12.96 by 13.34 Å at 117° (1.54 nm²) that is 25 Å high. Those atoms and that height are the full layer's.", "dft": "Plane-wave PAW DFT, with a cutoff of 540 eV (around which the plane waves fade out), a 2×2 mesh of k-points shifted from Γ by 0.5 and 0.5 of a step, Gaussian smearing of 0.2 eV and a dipole correction. Each gas is one molecule in a box, at the same cutoff. Structures were converged on r²SCAN+rVV10's own forces, to 0.05 eV/Å, or at worst 0.1, unless a doubt says otherwise, by our optimiser, in which a learned potential only chooses the next point. Each energy is then a single point with a search for lower electronic states, magnetic ones included. The values in optB88-vdW and rev-vdW-DF2 are such single points on r²SCAN+rVV10's structures, and not those methods' own minima or saddles.", "search": "The structures were proposed by the potential PET-MAD (PET-MAD-S 1.6, learned from r²SCAN without spin), with D3(BJ) added. For binding, the whole precursor was dropped on the layer from up to 32 starts, and the lowest were briefly annealed with the layer. A reaction's own start counts as bound too, unless the potential's way in to it has a hump that would hinder it. A lower start behind such a hump is noted, or listed as a reaction if it binds by over 1.8 eV. Each search's energies count from the lowest, in DFT, of a few forms of the layer alone, among them any lower one that it had itself made. These reactions were searched, unless a note says otherwise: the sort that is fastest on the clean face and up to two others, at the roomiest places that the layer leaves, and the likeliest of a few sorts of attack on the inhibitor. For each, the precursor was lowered into the layer from up to 32 starts, held with its bonds half made, and annealed. The lowest structures were climbed to saddles, or scanned along those bonds. Where the top was low, the precursor was also drawn back out by stages, to look for a higher point on its way in. DFT then converged the best path's top and its products, but didn't follow the path between them. A saddle has a negative curvature in DFT along the reacting bonds, and may have soft unstable motions besides. Where none was reached, the top is a structure that springs held, without the springs' energy, which can lie above or below the true saddle. Where the way in has a top too, the values are for the one whose free energy at 500 K is estimated to be higher, and each rate takes whichever is higher by its own method and temperature. A second learned potential also annealed some of the best structures, and its structure is used where DFT found that clearly lower. A lower pose or path, or another reaction altogether, may exist.", "states": "All of these are r²SCAN+rVV10's, unless a key names another method. An atom's number is its place in the cell, and a bonded neighbour is any atom within about 1.3 times the sum of the covalent radii, which at a saddle can be a mere contact. Energies count from the surface before the step, with any arriving gas far away. Atoms' moments are Hirshfeld's. The dipole is the whole cell's, and is positive where its positive end is on top. The room above a site is the mean distance to the inhibitors' nearest heavy atom from points 1.5, 3 and 4.5 Å above it, each counted up to 6 Å. Positions are those of the precursor and the atoms that hold it, with the vacuum along +z.", "rates": "Rates are by transition-state theory, from each named method's energies on r²SCAN+rVV10's structures, with a value for each temperature. The spread is the range of the methods' logarithms. rev-vdW-DF2 and optB88-vdW are close kin, so their agreement shows little. Gases are ideal, with their translation, rigid rotation, symmetry number and spin. Vibrations from the clean face are r²SCAN+rVV10's harmonic ones for the same sort of state without the inhibitor, so they leave out any entropy that crowding takes. Estimated vibrations come from a rule of ours, which turns a gas's rigid motions into soft vibrations and is fitted to calculated ones, so their prefactors are only typical ones. On 919 calculated states, most of them outside that fit, it misses the free energy's thermal part by 12% on average (about 13-fold in a rate at 280 °C), and by far more with bulky ligands, so it's shifted to match a like calculated state where there is one. Every site is taken to cover 0.2 nm², to match the calculated one, to ignore its neighbours and to trap each molecule that strikes it while it's empty. Desorption follows from that by detailed balance. “At once” marks a constant over kT/h, about 10¹³ s⁻¹, where this theory fails and no spread is given. A reaction's rate is how fast an unreacted site is converted for good, if that were its only reaction. A product can fall back until its by-product leaves, or until a further step uses it up, which is assumed to take a second. Only the time that a site spends unreacted is counted, so a rate can exceed that step's. A reaction with no barrier, whose product lies below the bound molecule, is taken straight from the gas, with no wait as that molecule, so its rate is an upper limit. The rate includes the wait for a molecule, so it can't exceed the collisions, and methods that all reach that limit may still differ on the barrier. Tunnelling, other conformers and a weakly bound molecule's free gliding are left out, so the spread isn't the whole error. These are single steps on an ideal face, and not rates of growth."}, "known_errors": ["This method's transition states missed our check against measurements: r²SCAN+rVV10 put 18 of 19, mostly of small molecules on silicon and metals, lower against the gas than experiments do, and was off by 0.38 eV on average (76% of their mean size, or 3.7 decades in a rate at 250 °C), and rev-vdW-DF2 by 0.30 eV (59%). A second check judged r²SCAN+rVV10's mean errors by pass marks that we fixed beforehand. Its measurements are mostly of small molecules, and its desorptions mostly of weakly bound ones, near 200 K. The 55 free-energy barriers to desorption from metals were 22% off, mostly too high, which passes, but is no better than guessing one value for all (rev-vdW-DF2 was 30% off, mostly too low, and misses). Without Au and Ag r²SCAN+rVV10's error is 32%, which would miss. The 31 on bare oxides and graphite were 18% off, which passes (rev-vdW-DF2 was 29% off, and misses). The 20 prefactors of desorption were 1.5 decades off, mostly too high, which only just passes, but is no better than guessing one value for all. The 16 free-energy barriers to a first reaction on metals were 26% off, mostly too low, which misses (rev-vdW-DF2 was 26% off, mostly too low, and misses). The 14 free-energy barriers to a layer's decomposition on metals were 51% off, mostly too high, which misses, and is no better than guessing one value for all (rev-vdW-DF2 was 50% off, and misses). The worst was four times too high, in a perfect layer that left its fragments no free site, and 3 more layers gave no value. The 10 chances that a precursor reacts at a collision were 4.2 decades off, too high in 8, which misses, and is no better than guessing one value for all (rev-vdW-DF2 was 4.0 decades off, too high in 8, and misses). About half of those references are our estimates from the dose that saturates a face, whereas the calculation is for its best site. The 12 chances that H₂ or CH₄ reacts at a collision with a metal were 1.6 decades off, too high in 12, which passes (rev-vdW-DF2 was 1.0 decades off, too high in 10, and passes). The 43 full layers' densities were 27% off, which misses. On metals the outcome was right for 42 of 43 molecules that react on heating, and 18 of 27 that leave whole, which misses. Another 5 of its slowest cases hadn't ended. No rate was checked for a precursor of Mo, Ru or Hf, on a native oxide, or for any precursor on a layer.", "The layer is one packing in a small periodic cell, on an ideal slab, and a missing molecule repeats in every cell. A real layer has a range of gaps, and boundaries and dirt, and can spread aside to make room. A co-reactant can also change it, as by hydrolysing a silane's remaining ligands. So these numbers don't say whether a real film grows. No barrier in a layer has been checked against a measurement.", "Forty cases on layers were searched again, from another seed and with twice the effort. In r²SCAN+rVV10, 76 bound states moved by 0.06 eV on average (5% of the binding), and three were lower by 0.2 to 0.9 eV. 126 reactions' tops moved by 0.15 eV (13% of their mean distance from the gas's level): 12 were lower by 0.2 to 1.3 eV, and 14 higher by 0.2 to 1.0. So the fastest rate at 250 °C moved over a hundredfold on 17 of 75 faces. Both searches share their potentials and their rules for sites, and can miss the same path.", "Outside the rates, energies are electronic ones, extrapolated to no smearing, with no zero-point, thermal or entropy terms and no spin–orbit coupling. They hold for this slab and coverage, and the slab's size wasn't varied for this case.", "These are calculated steps on ideal slabs, and no forecast of whether or where a film grows, even where the methods agree. A rule that we built on such steps called 22 of 50 published cases of selective deposition rightly (44%), where always saying “no selectivity” gets 25."], "on_the_full_layer": {"the_layer_alone": {"room_above_the_roomiest_site_Å": 4.0, "work_function_eV": 3.37, "dipole_e_Å": 1.27}, "binding": {"value": {"quantity": "adsorption energy of the whole precursor, which is negative where it binds", "eV": {"r²SCAN+rVV10": -6.24, "optB88-vdW": -5.62, "rev-vdW-DF2": -5.67}, "agreement": "The slab's 3 methods with dispersion agree on the sign, and span 0.62 eV, or 10% of r²SCAN+rVV10's value."}, "held_by": "bonding of its Mo to the face's Mo and bonding of its Cl to the face's Mo", "shortest_distances_Å": {"its Mo to the face's Mo": 2.57}, "height_of_its_Mo_above_the_undisturbed_layer's_highest_heavy_atom_Å": -2.4, "bader_charge_of_the_bound_molecule_e": -2.11, "notes": ["In optB88-vdW the atoms' moments differ much from r²SCAN+rVV10's in the bound precursor.", "In rev-vdW-DF2 the atoms' moments differ much from r²SCAN+rVV10's in the bound precursor."]}, "reactions": [{"sort": "scission of its Mo–Cl bond", "equation": "MoCl₅ → MoCl₄* + Cl*, where the product has changes beyond this equation (1 more Cl parted from the Mo)", "outcome": "The learned potential found no barrier to the change of bonds, and DFT didn't test that.", "doubts": ["Some of these results are doubtful; see the notes after them."], "values": [{"quantity": "reaction energy with all the products on the surface, from the layer and the gas apart", "eV": {"r²SCAN+rVV10": -7.3, "optB88-vdW": -6.61, "rev-vdW-DF2": -6.67}, "agreement": "The slab's 3 methods with dispersion agree on the sign, and span 0.69 eV, or 9% of r²SCAN+rVV10's value."}], "states": [{"state": "the products on the surface", "energy_eV": -7.3, "lengths_Å": {"Mo153–Cl155": 3.25, "Mo153–Mo70": 4.86, "Cl155–Mo74": 3.96}, "height_of_its_Mo_above_the_undisturbed_layer's_highest_heavy_atom_Å": -2.6, "bonded_neighbours_Å": {"Mo70": "Cl157 2.58, 10 Mo at 2.61 to 3.16", "Mo74": "Cl158 2.48, 11 Mo at 2.67 to 3.17", "Mo153": "Cl156 2.41, Cl158 2.42, Cl154 2.45, Mo85 2.49, Mo79 2.53, Mo74 2.70, Mo88 3.24", "Cl155": "Mo78 2.48, Mo79 2.60, Mo83 2.62"}, "bader_charges_e": {"Mo70": 0.13, "Mo74": 0.28, "Mo153": 0.75, "Cl155": -0.62}, "work_function_eV": 3.97, "dipole_e_Å": 0.73}], "positions_Å": {"the products on the surface": "Mo70 3.50 5.93 12.59; Mo74 0.79 5.43 12.67; Mo75 5.79 3.76 12.67; Mo78 -1.47 7.60 12.56; Mo79 -1.91 4.88 12.66; Mo80 3.02 3.20 12.59; Mo83 -4.24 6.98 12.64; Mo85 0.44 2.75 12.63; Mo86 0.02 0.02 12.81; Mo88 -2.32 2.16 12.62; Mo153 -0.50 4.01 14.56; Cl154 -1.01 1.61 14.59; Cl155 -2.51 6.56 14.55; Cl156 -1.10 3.93 16.90; Cl157 3.98 4.36 14.57; Cl158 0.91 5.90 15.09"}, "notes_on_the_results": {"doubts": ["Bonds that the equation doesn't show have changed in the products on the surface (Mo153–Cl157 parted), and its energy includes that."]}}, {"sort": "the reaction of a pose as DFT relaxed it", "equation": "MoCl₅ → its products* (Mo–Cl parted)", "outcome": "A pose that the learned potential had reached from the gas, with springs keeping the precursor whole, reacted as DFT relaxed it. No barrier before that pose was searched for.", "values": [{"quantity": "reaction energy with all the products on the surface, from the layer and the gas apart", "eV": {"r²SCAN+rVV10": -7.29, "optB88-vdW": -6.61, "rev-vdW-DF2": -6.66}, "agreement": "The slab's 3 methods with dispersion agree on the sign, and span 0.68 eV, or 9% of r²SCAN+rVV10's value."}], "states": [{"state": "the products on the surface", "energy_eV": -7.29, "height_of_its_Mo_above_the_undisturbed_layer's_highest_heavy_atom_Å": -2.6, "bonded_neighbours_Å": {"Mo153": "Cl155 2.41, Cl157 2.42, Cl158 2.45, Mo85 2.49, Mo79 2.53, Mo74 2.70, Mo88 3.23"}, "bader_charges_e": {"Mo153": 0.75}, "work_function_eV": 3.98, "dipole_e_Å": 0.73}]}], "not_searched": ["No further reaction was searched, since in the learned potential the precursor reacts freely with the face itself."], "note_on_the_rates": "The bound precursor hardly leaves at these temperatures, so its metal is taken up however slowly it then reacts.", "rates": {"celsius": [250, 400, 550], "gas_pressure_Pa": 10, "log10_collisions_with_a_site_per_second": [4.1, 4.1, 4.0], "the_whole_molecule": {"vibrations": "estimated", "entropy_of_adsorption_J_per_mol_K_at_400_C_and_1_bar": -195, "desorption": {"log10_prefactor_per_second_at_400_C": 18.1, "arrhenius_activation_energy_eV_at_400_C": {"r²SCAN+rVV10": 6.1, "rev-vdW-DF2": 5.53, "optB88-vdW": 5.48}, "log10_rate_constant_per_second": {"r²SCAN+rVV10": [-40.7, -27.6, -19.3], "rev-vdW-DF2": [-35.2, -23.3, -15.8], "optB88-vdW": [-34.8, -23.0, -15.5], "spread": [5.9, 4.6, 3.8]}}, "log10_share_of_sites_taken_if_it_did_not_react": {"r²SCAN+rVV10": [0.0, 0.0, 0.0], "rev-vdW-DF2": [0.0, 0.0, 0.0], "optB88-vdW": [0.0, 0.0, 0.0], "spread": [0.0, 0.0, 0.0]}}, "reactions": [{"equation": "MoCl₅ → MoCl₄* + Cl*, where the product has changes beyond this equation (1 more Cl parted from the Mo)", "note": "No barrier was found on the path to its product, so its rate is an upper limit.", "vibrations": "from the clean face and estimated", "log10_chance_that_a_colliding_molecule_reacts_before_it_leaves": {"r²SCAN+rVV10": [0.0, 0.0, 0.0], "rev-vdW-DF2": [0.0, 0.0, 0.0], "optB88-vdW": [0.0, 0.0, 0.0], "spread": [0.0, 0.0, 0.0]}, "log10_rate_per_site_per_second_if_it_were_the_only_reaction": {"r²SCAN+rVV10": [4.1, 4.1, 4.0], "rev-vdW-DF2": [4.1, 4.1, 4.0], "optB88-vdW": [4.1, 4.1, 4.0], "spread": [0.0, 0.0, 0.0]}}, {"equation": "MoCl₅ → its products* (Mo–Cl parted)", "note": "No barrier was found on the path to its product, so its rate is an upper limit.", "vibrations": "estimated", "log10_rate_per_site_per_second_if_it_were_the_only_reaction": {"r²SCAN+rVV10": [4.1, 4.1, 4.0], "rev-vdW-DF2": [4.1, 4.1, 4.0], "optB88-vdW": [4.1, 4.1, 4.0], "spread": [0.0, 0.0, 0.0]}}]}}, "on_the_layer_with_one_molecule_missing": {"the_layer_alone": {"room_above_the_roomiest_site_Å": 4.7, "work_function_eV": 3.78, "dipole_e_Å": 0.93}, "binding": {"value": {"quantity": "adsorption energy of the whole precursor, which is negative where it binds", "eV": {"r²SCAN+rVV10": -7.27, "optB88-vdW": -6.72, "rev-vdW-DF2": -6.73}, "agreement": "The slab's 3 methods with dispersion agree on the sign, and span 0.55 eV, or 8% of r²SCAN+rVV10's value."}, "held_by": "bonding of its Mo to the face's Mo and bonding of its Cl to the face's Mo", "shortest_distances_Å": {"its Mo to the face's Mo": 2.66}, "height_of_its_Mo_above_the_undisturbed_layer's_highest_heavy_atom_Å": -2.2, "bader_charge_of_the_bound_molecule_e": -1.97, "notes": ["In optB88-vdW the atoms' moments differ much from r²SCAN+rVV10's in the bound precursor.", "In rev-vdW-DF2 the atoms' moments differ much from r²SCAN+rVV10's in the bound precursor."]}, "reactions": [{"sort": "scission of its Mo–Cl bond", "equation": "MoCl₅ → MoCl₄* + Cl*", "outcome": "No barrier to the change of bonds was calculated, since in the learned potential this path's top lay over 0.4 eV under the gas, and the precursor didn't stay whole at its start.", "values": [{"quantity": "reaction energy with all the products on the surface, from the layer and the gas apart", "eV": {"r²SCAN+rVV10": -7.71, "optB88-vdW": -7.17, "rev-vdW-DF2": -7.21}, "agreement": "The slab's 3 methods with dispersion agree on the sign, and span 0.54 eV, or 7% of r²SCAN+rVV10's value."}], "notes": ["In optB88-vdW the atoms' moments differ much from r²SCAN+rVV10's in the products on the surface.", "In rev-vdW-DF2 the atoms' moments differ much from r²SCAN+rVV10's in the products on the surface."], "states": [{"state": "the products on the surface", "energy_eV": -7.71, "lengths_Å": {"Mo121–Cl123": 3.96, "Cl123–Mo67": 2.62}, "height_of_its_Mo_above_the_undisturbed_layer's_highest_heavy_atom_Å": -2.3, "bonded_neighbours_Å": {"Mo67": "Cl123 2.62, 11 Mo at 2.66 to 3.44", "Mo121": "Cl125 2.34, Cl124 2.45, Cl126 2.56, Cl122 2.60, Mo87 2.58, Mo83 2.66, Mo82 2.78, Mo67 3.44", "Cl123": "Mo70 2.45, Mo69 2.58, Mo67 2.62"}, "bader_charges_e": {"Mo67": 0.19, "Mo121": 0.91, "Cl123": -0.64}, "moments_muB": {"cell": 0.56, "Mo67": 0.04, "Mo121": 0.62, "Cl123": 0.0}, "work_function_eV": 4.1, "dipole_e_Å": 0.64}], "positions_Å": {"the products on the surface": "Mo67 6.11 6.51 12.70; Mo69 3.79 8.59 12.61; Mo70 3.38 5.83 12.63; Mo78 11.43 7.57 12.61; Mo82 9.22 9.77 12.54; Mo83 8.72 7.05 12.69; Mo86 6.86 11.92 12.64; Mo87 6.51 9.20 12.66; Mo121 7.95 8.60 14.72; Cl122 6.21 10.53 14.79; Cl123 4.33 6.99 14.56; Cl124 9.48 10.50 14.94; Cl125 7.05 7.41 16.52; Cl126 10.06 7.15 14.83"}}, {"sort": "the reaction of a pose as DFT relaxed it", "equation": "MoCl₅ → its products* (Mo–Cl parted)", "outcome": "A pose that the learned potential had reached from the gas, with springs keeping the precursor whole, reacted as DFT relaxed it. No barrier before that pose was searched for.", "values": [{"quantity": "reaction energy with all the products on the surface, from the layer and the gas apart", "eV": {"r²SCAN+rVV10": -7.54, "optB88-vdW": -6.94, "rev-vdW-DF2": -6.98}, "agreement": "The slab's 3 methods with dispersion agree on the sign, and span 0.60 eV, or 8% of r²SCAN+rVV10's value."}], "notes": ["In optB88-vdW the atoms' moments differ much from r²SCAN+rVV10's in the products on the surface.", "In rev-vdW-DF2 the atoms' moments differ much from r²SCAN+rVV10's in the products on the surface."], "states": [{"state": "the products on the surface", "energy_eV": -7.54, "height_of_its_Mo_above_the_undisturbed_layer's_highest_heavy_atom_Å": -2.3, "bonded_neighbours_Å": {"Mo121": "Cl125 2.36, Cl122 2.46, Cl124 2.53, Cl123 2.58, Mo74 2.68, Mo80 2.75, Mo85 2.76, Mo70 3.22"}, "bader_charges_e": {"Mo121": 1.03}, "moments_muB": {"cell": 0.76, "Mo121": 0.86}, "work_function_eV": 4.26, "dipole_e_Å": 0.5}]}], "not_searched": ["No further reaction was searched, since in the learned potential the precursor reacts freely with the face itself."], "note_on_the_rates": "The bound precursor hardly leaves at these temperatures, so its metal is taken up however slowly it then reacts.", "rates": {"celsius": [250, 400, 550], "gas_pressure_Pa": 10, "log10_collisions_with_a_site_per_second": [4.1, 4.1, 4.0], "the_whole_molecule": {"vibrations": "estimated", "entropy_of_adsorption_J_per_mol_K_at_400_C_and_1_bar": -195, "desorption": {"log10_prefactor_per_second_at_400_C": 18.1, "arrhenius_activation_energy_eV_at_400_C": {"r²SCAN+rVV10": 7.13, "rev-vdW-DF2": 6.59, "optB88-vdW": 6.58}, "log10_rate_constant_per_second": {"r²SCAN+rVV10": [-50.7, -35.3, -25.6], "rev-vdW-DF2": [-45.4, -31.3, -22.3], "optB88-vdW": [-45.3, -31.2, -22.2], "spread": [5.4, 4.1, 3.4]}}, "log10_share_of_sites_taken_if_it_did_not_react": {"r²SCAN+rVV10": [0.0, 0.0, 0.0], "rev-vdW-DF2": [0.0, 0.0, 0.0], "optB88-vdW": [0.0, 0.0, 0.0], "spread": [0.0, 0.0, 0.0]}}, "reactions": [{"equation": "MoCl₅ → MoCl₄* + Cl*", "note": "No barrier was found on the path to its product, so its rate is an upper limit.", "vibrations": "from the clean face and estimated", "log10_chance_that_a_colliding_molecule_reacts_before_it_leaves": {"r²SCAN+rVV10": [0.0, 0.0, 0.0], "rev-vdW-DF2": [0.0, 0.0, 0.0], "optB88-vdW": [0.0, 0.0, 0.0], "spread": [0.0, 0.0, 0.0]}, "log10_rate_per_site_per_second_if_it_were_the_only_reaction": {"r²SCAN+rVV10": [4.1, 4.1, 4.0], "rev-vdW-DF2": [4.1, 4.1, 4.0], "optB88-vdW": [4.1, 4.1, 4.0], "spread": [0.0, 0.0, 0.0]}}, {"equation": "MoCl₅ → its products* (Mo–Cl parted)", "note": "No barrier was found on the path to its product, so its rate is an upper limit.", "vibrations": "estimated", "log10_rate_per_site_per_second_if_it_were_the_only_reaction": {"r²SCAN+rVV10": [4.1, 4.1, 4.0], "rev-vdW-DF2": [4.1, 4.1, 4.0], "optB88-vdW": [4.1, 4.1, 4.0], "spread": [0.0, 0.0, 0.0]}}]}}, "run_times": ["annealing of the layer with the learned potential PET-MAD and D3(BJ), 2 runs (120 to 152 atoms): 360 to 432 s each on 16 vCPUs (AMD EPYC, Intel Xeon).", "search for the precursor's poses on the layer with the learned potential PET-MAD and D3(BJ), 2 runs (126 to 158 atoms): 850 to 1,345 s each on 16 vCPUs (AMD EPYC).", "search for the precursor's reaction in the layer with the learned potential PET-MAD and D3(BJ), 2 runs (126 to 158 atoms): 2,819 to 4,086 s each on 16 vCPUs (AMD EPYC).", "r²SCAN+rVV10 relaxation of a molecule in the DFT code, with the learned potential PET-MAD choosing the steps (6 atoms): 104 s on 8 vCPUs (AMD EPYC).", "r²SCAN+rVV10 single point of a molecule in the DFT code, with a search for lower electronic states (6 atoms): 59 s on 8 vCPUs (AMD EPYC).", "r²SCAN+rVV10 relaxation, with the learned potential PET-MAD choosing the steps, 7 runs (126 to 158 atoms): 1,023 to 6,009 s each on 32 vCPUs (AMD EPYC, Intel Xeon).", "anneals by molecular dynamics, and relaxations with a learned potential, and not DFT, 2 runs (126 to 158 atoms): 126 to 127 s each on one shared H100.", "r²SCAN+rVV10 single point, with a search for lower electronic states, 6 runs (126 to 158 atoms): 333 to 2,087 s each on 32 vCPUs (AMD EPYC, Intel Xeon).", "r²SCAN+rVV10 relaxation, with the learned potential PET-MAD choosing the steps, 2 runs (120 to 152 atoms): 202 to 224 s each on 16 vCPUs (Intel Xeon).", "r²SCAN+rVV10 single point, with a search for lower electronic states, 2 runs (120 to 152 atoms): 1,145 to 1,199 s each on 16 vCPUs (AMD EPYC, Intel Xeon).", "rev-vdW-DF2 single point, with a search for lower electronic states, 4 runs (120 to 158 atoms): 452 to 1,744 s each on 16 vCPUs (AMD EPYC, Intel Xeon).", "optB88-vdW single point, with a search for lower electronic states, 4 runs (120 to 158 atoms): 596 to 1,987 s each on 16 vCPUs (Intel Xeon).", "rev-vdW-DF2 single point of a molecule in the DFT code, with a search for lower electronic states (6 atoms): 35 s on 8 vCPUs (AMD EPYC).", "optB88-vdW single point of a molecule in the DFT code, with a search for lower electronic states (6 atoms): 36 s on 8 vCPUs (AMD EPYC).", "rev-vdW-DF2 single point, with a search for lower electronic states, 4 runs (126 to 158 atoms): 225 to 754 s each on 32 vCPUs (AMD EPYC, Intel Xeon).", "optB88-vdW single point, with a search for lower electronic states, 4 runs (126 to 158 atoms): 200 to 1,226 s each on 32 vCPUs (AMD EPYC, Intel Xeon)."]}